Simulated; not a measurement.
{"formula": "MgVAsO6", "space_group": "P-31c", "property": "band gap", "method": {"name": "HSE06, without phonons or spin–orbit coupling, but for the values that name the coupling", "program": "dft", "known_error": "In our tests on 25 oxides of early transition metals to which it gave 2 to 4 eV, HSE06 missed the measured gap, mostly an edge of absorption, by 0.4 eV on average, and was usually too wide."}, "notes": ["HSE06's band edges were sought on its k-mesh, at points where the ground state's bands lie at or near their edges, and where its own levels pointed to a narrower gap. So a place that symmetry doesn't fix is usually taken from those bands, and is only rough.", "Coordinates of k are in the reciprocal axes of the conventional cell."], "values": {"band_gap_eV": 2.81, "gap_type": "indirect", "valence_top_at": "near k = (0.25, 0, 0)", "conduction_bottom_at": "Γ", "least_direct_gap_eV": 2.9, "least_direct_gap_at": "Γ", "band_gap_with_spin_orbit_eV": 2.81}, "structure": {"cell": {"a": 4.832, "c": 9.005}, "sites": [["Mg", "2b", 0, 0, 0], ["V", "2c", "1/3", "2/3", 0.25], ["As", "2d", "2/3", "1/3", 0.25], ["O", "12i", 0.0072, 0.3657, 0.6378]], "relaxed_in": "r²SCAN", "starting_structure": "a calculated one from the Alexandria database"}, "ground_state": {"method": "r²SCAN", "program": "dft", "energy_above_hull_meV_per_atom": 82, "band_gap_eV": 1.74, "magnetic_order": "none"}, "notes_on_the_results": {"notes": ["Spin–orbit coupling doesn't change the gap in r²SCAN on this structure, and so is taken not to change HSE06's."]}, "run_times": {"this_property": ["HSE06 single point with band energies (18 atoms, 75 k-points, bands at 5 k-points): 31 s on 16 vCPUs (AMD EPYC).", "r²SCAN+SOC single point with band energies (18 atoms, 75 k-points, with a search for the band edges over many further k-points): 10 s on 16 vCPUs (AMD EPYC).", "Together these used 11 vCPU-minutes.", "Of these, the runs added for a study of the band edges with spin–orbit coupling (methods run: r²SCAN+SOC) used 2.7 vCPU-minutes.", "A calculation may also rest on runs that weren't added for it."]}}